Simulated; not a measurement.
{"formula": "BaUTaO6", "space_group": "P-31c", "property": "magnetic ground state among collinear orders", "method": {"name": "r²SCAN+U (U = 1 eV on uranium)", "program": "dft", "known_error": "On oxides and halides of Ce and uranium we have tested it on only two measured magnets, which are too few to give its error."}, "notes": ["The moments are spins alone, and a site's is that within a sphere whose radius is about 0.4 of its atom's shortest bond.", "The values with spin–orbit coupling rest on a further run, with no atom moved and the spins started along c. All the others leave it out. A small change in an actinide's spin doesn't show that the coupling matters little.", "The moments on uranium are the spins alone, without the orbital moment, which opposes the spin and is usually as large or larger. The real moments on uranium, and their order, may be quite different, or they may vanish.", "In our tests on UO₂, CeO₂ and CeF₃, the gap in r²SCAN+U was about 1 to 3 eV too narrow (against the measured gaps in Chen and Kaltsoyannis, J. Phys. Chem. C 126, 11426, 2022; Lukens et al., Chemical Science, 2023; and Itoh et al., Journal of Luminescence, 2009).", "With spin–orbit coupling a gap in r²SCAN+U is usually too narrow, so it needn't be nearer the real one than the gap without."], "caution": "Some of these results are doubtful; see the notes after them.", "structure": {"cell": {"a": 5.631, "c": 11.145}, "sites": [["Ba", "2b", 0, 0, 0], ["U", "2c", "1/3", "2/3", 0.25], ["Ta", "2d", "2/3", "1/3", 0.25], ["O", "12i", 0.0205, 0.3919, 0.651]], "relaxed_in": "r²SCAN+U (U = 1 eV on uranium)", "starting_structure": "a calculated one from the Alexandria database"}, "values": {"magnetic_order": "ferromagnetic", "kind_of_order_is_decided_in_this_method": false, "net_moment_μB_per_formula_unit": 1.0, "magnetisation_T": 0.076, "site_moments_μB": {"U": 0.9}, "with_spin_orbit": {"sizes_of_spin_moments_μB": {"U": 0.83}, "net_spin_moment_μB_per_formula_unit": 0.93}, "without_it_on_the_same_k_points": {"sizes_of_spin_moments_μB": {"U": 0.9}, "net_spin_moment_μB_per_formula_unit": 1.0}, "list_of_orders": [{"order": "spins opposed in 2/3 of the U–U pairs at 5.63 Å and 1/3 at 6.45 Å", "energy_meV_per_magnetic_atom": -0.1}, {"order": "spins opposed in 2/3 of the U–U pairs at 5.63 Å and half at 6.45 Å", "energy_meV_per_magnetic_atom": -0.1}, {"order": "spins opposed in 2/3 of the U–U pairs at 5.63 Å and 2/3 at 6.45 Å", "energy_meV_per_magnetic_atom": -0.1}, {"order": "parallel spins", "energy_meV_per_magnetic_atom": 0}]}, "ground_state": {"method": "r²SCAN+U", "program": "dft", "energy_above_hull_meV_per_atom": 35}, "notes_on_the_results": {"notes": ["By their coarse meshes of k-points, the list's energies can be several meV off.", "The lowest orders that were compared lie within 1 meV per magnetic atom of each other, so in this method the crystal would order only below about 10 K, if at all, unless other pairs of spins couple more strongly.", "The magnetic order is undecided, since the lowest states are too close to rank with confidence. One of them has opposed spins and no net moment, and the values are for another.", "This is the lowest state found from seven collinear starts. The list's distances and energies, per U, are from rougher runs with fewer k-points, on the structure relaxed from parallel spins. The differences below zero are too small for those runs to tell, and the lowest had no final run. In the rougher runs, an opposed order at −0.1 meV per U has a gap in r²SCAN+U that is 0.07 eV wider than parallel spins'. The list leaves out further states, from 0.0 up.", "The electrons with a U may settle in several states, and this is the lowest that a search found in this cell."]}}